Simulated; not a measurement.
{"formula": "Cu2In2O5", "space_group": "Pna2_1", "property": "effective masses", "method": {"name": "r²SCAN without spin–orbit coupling or phonons, as the bare bands' conductivity masses, averaged over each edge's carriers at 300 K", "program": "The DFT code and BoltzTraP2 26.3.1"}, "notes": ["A carrier's mass is the harmonic mean over directions.", "The distance to the next band is the least at one k-point, among the states within 0.1 eV of the edge.", "Spin–orbit coupling on its heavy atoms can change the masses markedly.", "The moments are held in their order, which a real crystal may have lost at 300 K. Another order, even of nearly the same energy, can halve or double a heavy mass.", "Coordinates of k are in the reciprocal axes of the conventional cell.", "The remaining notes are on the crystal's structure and ground state.", "r²SCAN can choose the wrong magnetic order, or give one to a crystal that really has none."], "caution": "Some of these results are doubtful; see the notes after them.", "structure": {"cell": {"a": 10.576, "b": 3.296, "c": 12.301}, "sites": [["Cu", "4a", 0.0095, 0.1631, 0], ["Cu", "4a", 0.2401, 0.3466, 0.1062], ["In", "4a", 0.0384, 0.2907, 0.718], ["In", "4a", 0.2117, 0.2885, 0.3886], ["O", "4a", 0.071, 0.2115, 0.1503], ["O", "4a", 0.0776, 0.7755, 0.3593], ["O", "4a", 0.1244, 0.1893, 0.5528], ["O", "4a", 0.1723, 0.7911, 0.7467], ["O", "4a", 0.1787, 0.295, 0.9558]], "relaxed_in": "r²SCAN", "starting_structure": "a measured one from the Crystallography Open Database"}, "values": {"electron_mass_mₑ": 0.33, "electron_masses_by_direction_mₑ": {"along c": 0.28, "along b": 0.35, "along a": 0.39}, "electron_density_of_states_mass_mₑ": 0.32, "effective_density_of_conduction_states_at_300_K_per_cm3": 4.6e+18, "conduction_bottom_at": "Γ", "distance_to_the_next_conduction_band_of_its_spin_eV": 0.31, "hole_mass_mₑ": 6.7, "hole_masses_by_direction_mₑ": {"along a": 2.9, "along b": 13, "along c": 38}, "hole_density_of_states_mass_mₑ": 6.8, "effective_density_of_valence_states_at_300_K_per_cm3": 4.5e+20, "valence_top_at": "zone-boundary point k = (0, 0.5, 0.5)", "distance_to_the_next_valence_band_of_its_spin_eV": 0.04}, "ground_state": {"method": "r²SCAN", "program": "dft", "energy_above_hull_meV_per_atom": 25, "magnetic_order": "antiferromagnetic"}, "notes_on_the_results": {"notes": ["The gap of these bands, 1.06 eV, is well under HSE06's, 2.46, but HSE06 can overstate the gaps of such compounds, so either may be the nearer.", "The remaining notes are on the crystal's structure and ground state.", "Without a U, the gap in r²SCAN of a compound with moments on an open d shell can be several times too narrow."], "on_the_method": {"known_error": "We have no test on magnets or on bands as narrow as its holes', whose masses depend strongly on the functional, and whose real carriers often hop as small polarons."}}, "run_times": {"this_property": ["r²SCAN single point with band energies, 9 runs (36 atoms, 108 k-points, spin-polarised): from 2.3 min (bands at 1 k-point) to 18 min (bands at 257 k-points) on 16 vCPUs, summing to 83 min.", "BoltzTraP2, band interpolation and Boltzmann transport (36 atoms, 14 bands, 774 irreducible k-points): 32 s on 4 vCPUs (AMD EPYC).", "Together these used 22 vCPU-hours."]}}